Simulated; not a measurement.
{"formula": "Li4AlRh3O8", "space_group": "R-3m", "property": "Bader charges", "method": {"name": "r²SCAN, with Bader's analysis of the density", "program": "our DFT code", "known_error": "In our tests on over 100 crystals, our DFT code's and VASP's mean charges of an element differed by 0.01 e in the median, and by about 0.3 e at most, in perchlorates, where our DFT code's match a calculation with all the electrons."}, "notes": ["Sites are numbered by element in the order of the structure's list, and are given only where an element's atoms differ by 0.05 e or more.", "A Bader charge is not an oxidation state: in a salt it's usually smaller, and in an alloy it also counts how the atoms share the space.", "Our own script averages the atoms' charges, and gives any maximum of the density on a bond between two like atoms of a non-metal or metalloid to those atoms.", "The remaining notes are on the crystal's structure and ground state.", "In our tests on compounds of Rh, Ir, Pd, Pt or Au with oxygen or a halogen, the gap in r²SCAN was typically 30 to 50% narrower than HSE06's, which may itself be too wide."], "structure": {"cell": {"a": 5.952, "c": 14.189}, "sites": [["Li", "3a", 0, 0, 0], ["Li", "9e", 0.5, 0, 0], ["Al", "3b", 0, 0, 0.5], ["Rh", "9d", 0.5, 0, 0.5], ["O", "6c", 0, 0, 0.2441], ["O", "18h", 0.1564, 0.8436, 0.5747]], "relaxed_in": "r²SCAN", "starting_structure": "a calculated one from the Alexandria database"}, "values": {"mean_charges_e": {"Li": 0.91, "Al": 2.57, "Rh": 1.28, "O": -1.26}, "charges_of_unlike_sites_e": {"O1": -1.09, "O2": -1.31}, "mean_basin_volumes_Å3": {"Li": 3.0, "Al": 3.2, "Rh": 11.6, "O": 11.9}}, "ground_state": {"method": "r²SCAN", "program": "our DFT code", "energy_above_hull_meV_per_atom": 5, "magnetic_order": "none"}, "run_times": {"this_property": ["Our DFT code, r²SCAN single point with Bader charges (16 atoms, 7×7×7 k-mesh): 24 s on 4 vCPUs (Intel Xeon)."]}}